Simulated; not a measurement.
{"formula": "Rb2CeW3O12", "space_group": "R-3m", "property": "refractive index and optical absorption", "method": {"name": "r²SCAN by independent particles, moved to HSE06's gap, without excitons, local fields, phonons or spin–orbit coupling", "program": "dft", "known_error": "In our tests on 54 crystals with direct gaps over 1.2 eV, it missed the refractive index measured below the gap by 3% on average, while Abbe numbers were about a quarter too high, and absorption near the edge was often only half the measured."}, "notes": ["If p, d or f levels of W form a band edge, spin–orbit coupling mixes them, which can brighten a weak or forbidden transition, though not one that parity forbids, and can shrink the spread between polarisations. r²SCAN misplaces the f levels of Ce, so the transitions from or to them are unreliable.", "The onsets share the error of HSE06's gap. In our three tests on gaps that end in an empty f level, HSE06 without spin–orbit coupling lay 0 to 1.1 eV above the measured optical gap.", "Coordinates of k are in the reciprocal axes of the conventional cell.", "The remaining notes are on the crystal's structure and ground state.", "The gap in r²SCAN is typically 20 to 30% too narrow, by our tests.", "With spin–orbit coupling a gap in r²SCAN is usually too narrow, so it needn't be nearer the real one than the gap without."], "caution": "Some of these results are doubtful; see the notes after them.", "structure": {"cell": {"a": 7.365, "c": 18.797}, "sites": [["Rb", "6c", 0, 0, 0.3716], ["Ce", "3a", 0, 0, 0], ["W", "9d", 0.5, 0, 0.5], ["O", "18h", 0.122, 0.878, 0.1779], ["O", "18h", 0.1445, 0.8555, 0.9325]], "relaxed_in": "r²SCAN", "starting_structure": "a calculated one from the Alexandria database"}, "values": {"refractive_index_at_long_wavelengths": 2.13, "electronic_permittivity": 4.53, "refractive_index_at_589_nm": 2.23, "refractive_index_at_589_nm_by_polarisation": {"across c": 2.19, "along c": 2.3}, "birefringence_at_long_wavelengths": 0.087, "birefringence_at_589_nm": 0.102, "abbe_number": 15, "onset_of_direct_absorption_at_1_per_μm_eV": 3.72, "onset_above_band_gap_eV": 0.39, "onset_of_direct_absorption_at_10_per_μm_eV": 3.98, "direct_absorption_at_589_nm_per_μm": 0, "efficiency_of_an_ideal_solar_cell_0.5_μm_thick_by_direct_absorption_percent": 0.6}, "ground_state": {"method": "r²SCAN", "program": "dft", "energy_above_hull_meV_per_atom": 64, "magnetic_order": "none"}, "notes_on_the_results": {"notes": ["Every transition is moved up by 1.16 eV, which makes the least direct gap 3.33 eV, as in HSE06. That is also its band gap.", "The transition across r²SCAN's least direct gap, at the zone-boundary point k = (0, 0, 1.5), is forbidden or nearly so: its Kane energy 2|p|²/m is under 0.01 eV. The first transition at that point whose mean Kane energy is 1 eV or more lies 0.72 eV higher.", "Direct absorption that is under 1 per μm, but can still matter in a thick piece, begins at the least direct gap of 3.33 eV.", "Some polarisation reaches 1 per μm at 3.66 eV, and at 3.74 eV all of them do, a spread of 0.08 eV. By axis, it is first reached at 3.74 eV across c and 3.66 eV along c.", "Up to 10 eV, the mean ε₂, smoothed by 0.1 eV, has a peak of 9.4 at 5.8 eV.", "Spin–orbit coupling, which is left out, narrows the least direct gap by 0.08 eV, and may move the onsets by as much."]}, "run_times": {"this_property": ["HSE06 single point with band energies (18 atoms, 3×3×3 k-mesh, bands at 3 k-points): 96 s on 16 vCPUs (Intel Xeon).", "r²SCAN single point with independent-particle optics (18 atoms, 4×4×4 k-mesh, 160 bands, k·p interpolation between the k-points): 69 s on 4 vCPUs (Intel Xeon).", "r²SCAN single point with independent-particle optics (18 atoms, 4×4×4 k-mesh, 1 k-point for the optics, 55 empty bands): 30 s on 4 vCPUs (Intel Xeon).", "Together these used 32 vCPU-minutes."]}}